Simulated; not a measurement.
{"formula": "BaF2", "space_group": "Fm-3m", "property": "band gap under pressure", "method": {"name": "r²SCAN, from cells of slightly less and more volume with the shape and atoms relaxed, at 0 K", "program": "dft", "known_error": "In our tests of r²SCAN on nine mostly stiff crystals without moments, the gap's dE/d ln V was on average 1.0 eV from the measured one and its dE/dP 7 meV per GPa, though a soft crystal's error per GPa can be many times that."}, "notes": ["The remaining notes are on the crystal's structure and ground state.", "The gap of a halide in r²SCAN is typically 25 to 35% too narrow, by our tests."], "structure": {"cell": {"a": 6.195}, "sites": [["Ba", "4a", 0, 0, 0], ["F", "8c", 0.25, 0.25, 0.25]], "relaxed_in": "r²SCAN", "starting_structure": "a measured one from the Crystallography Open Database"}, "values": {"gap_slope_with_pressure_meV_per_GPa": 69.6, "gap_slope_with_log_volume_eV": -4.25, "least_direct_gap_slope_with_log_volume_eV": -4.89, "hydrostatic_bulk_modulus_GPa": 61.1}, "measured": ["The measured bulk modulus is 58.1 GPa, at 298 K, by ultrasonic pulse superposition, on a single crystal (Jones, thesis, 1976).", "Crystals usually soften as they warm, so a modulus that is measured at room temperature tends to lie below the true one at 0 K.", "Measured: bulk modulus 58.1 GPa (adiabatic).", "Measured: bulk modulus 56.4 GPa (single crystal, 298 K, from single-crystal elastic constants).", "Measured: bulk modulus 57.6 GPa."], "ground_state": {"method": "r²SCAN", "program": "dft", "energy_above_hull_meV_per_atom": 0, "band_gap_eV": 7.41, "magnetic_order": "none"}, "notes_on_the_results": {"notes": ["With 2% less and more volume (steps of 0.02 in ln V), and the shape and atoms relaxed, the pressure changes by +1.28 and −1.17 GPa, which is a bulk modulus of 61.1 GPa.", "The r²SCAN gap changes by +85 meV when squeezed and by −85 meV when stretched, so dE/d ln V is −4.25 eV and dE/dP is 69.6 meV per GPa.", "The least direct gap changes by +98 meV when squeezed and by −97 meV when stretched, so its dE/d ln V is −4.89 eV and its dE/dP is 79.9 meV per GPa."]}, "run_times": {"this_property": ["r²SCAN relaxation in a fixed cell, 3 runs (3 atoms, 9×9×9 k-mesh, 1 step): 2 s each on 4 vCPUs (AMD EPYC), summing to 6 s.", "r²SCAN single point with band energies, 3 runs (3 atoms, bands at 34 k-points): from 1 s (6×6×6 k-mesh) to 1 s (5×5×5 k-mesh) on 4 vCPUs (AMD EPYC), summing to 3 s.", "Together these used 36 vCPU-seconds."]}}